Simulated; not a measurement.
{"formula": "Sc8RhZn2", "space_group": "C2/m", "property": "plasma frequency and Fermi velocity", "method": {"name": "r²SCAN", "program": "The DFT code and BoltzTraP2 26.3.1", "known_error": "In our tests on 28 metals, its plasma frequencies missed the measured ones by 13% in the median and were mostly too high, most of all in the magnets Fe and FeSn, at 1.7 and 2.6 times the measured."}, "notes": ["BoltzTraP2 interpolated the bands from 684 irreducible k-points. The sums over the Fermi surface are at 300 K, without spin–orbit coupling. The plasma frequency is Drude's, unscreened. All electrons are taken to have one mean free path λ, which isn't calculated. Correlations that make electrons heavier are left out.", "These are the figures of the magnetic order that is given, and can change much with that order."], "caution": "The crystal's structure or ground state is in some doubt; see the notes after the results.", "structure": {"cell": {"a": 16.065, "b": 4.827, "c": 6.351, "beta": 110.57}, "sites": [["Sc", "4i", 0.0918, 0, 0.4382], ["Sc", "4i", 0.1619, 0, 0.965], ["Sc", "4i", 0.3047, 0, 0.7022], ["Sc", "4i", 0.477, 0, 0.217], ["Rh", "2a", 0, 0, 0], ["Zn", "4i", 0.3212, 0, 0.2979]], "relaxed_in": "r²SCAN", "starting_structure": "a calculated one from the Alexandria database"}, "values": {"plasma_frequency_eV": 1.92, "rms_fermi_velocity_1e5_m_per_s": 2.17, "resistivity_times_mean_free_path_1e-16_ohm_m2": 30.5, "lowest_plasma_frequency_eV": 1.65, "highest_plasma_frequency_eV": 2.13, "resistivity_times_mean_free_path_along_best_axis_1e-16_ohm_m2": 26.3, "resistivity_times_mean_free_path_along_worst_axis_1e-16_ohm_m2": 40.2, "spin_polarisation_of_current_percent": 13}, "ground_state": {"method": "r²SCAN", "program": "dft", "energy_above_hull_meV_per_atom": 39, "magnetic_order": "ferromagnetic", "kind_of_order_is_decided_in_this_method": false}, "notes_on_the_results": {"notes": ["The plasma frequency is 2.13 eV at 15° from c, 1.96 along b and 1.65 at 15° from the normal to the bc plane, with a root mean square of 1.92.", "The resistivity times λ is 26.3 × 10⁻¹⁶ Ω m² at 19° from c, 28.3 along b and 40.2 at 19° from the normal to the bc plane, with a harmonic mean of 30.5.", "The mean plasma frequency is 1.45 eV for the majority spin and 1.26 eV for the minority spin, which add in squares. In these sums the two spins have 0.33 and 0.29 states per eV and atom, with root-mean-square velocities of 2.24 and 2.09 × 10⁵ m/s. With one relaxation time, the current's spin polarisation is 13%, in favour of the majority spin.", "The remaining notes are on the crystal's structure and ground state.", "The magnetic order is undecided, since the lowest states are too close to rank with confidence. DFT often gives a metal weak moments that the real one lacks, so this one's may not be real."]}, "run_times": {"this_property": ["r²SCAN single point with band energies, 5 runs (11 atoms, 384 k-points, spin-polarised): from 41 s (bands at 94 k-points) to 2.1 min (bands at 684 k-points) on 16 vCPUs, summing to 5.7 min.", "BoltzTraP2, band interpolation and Boltzmann transport, 3 runs (11 atoms, 14 bands): from 4 s (94 irreducible k-points) to 6 s (684 irreducible k-points) on 4 vCPUs (AMD EPYC), summing to 14 s.", "Together these used 93 vCPU-minutes."]}}